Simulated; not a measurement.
{"property": "XPS core-level shifts at a defect", "host": "α-quartz SiO₂", "formula": "SiO2", "space_group": "P3_221", "defect": "Hf on a site of Si next to an interstitial Na", "symbol": "Hf_Si–Na_i(+1)", "charge": 1, "series": ["Core-level shifts of Hf in α-quartz SiO₂", "Core-level shifts of Na in α-quartz SiO₂", "Core-level shifts of the host's atoms around a guest on a site of Si next to an interstitial Na in α-quartz SiO₂"], "method": "Every value is calculated by DFT, and not measured, in the plane-wave PAW program VASP 6.6.1. The cell has 144 sites, on a lattice from r²SCAN in our DFT code, with one mean-value k-point, a cutoff of 410 eV, a finer grid for the density than usual and the PAW files Hf_sv_GW, Na_pv, O and Si_GW. The start is the lowest state of this charge in an earlier search of many sites, shapes and spins, in r²SCAN and HSE06. Its relaxation is in the meta-GGA r²SCAN, as a closed shell. That state's bonds, charges and core levels are used to choose at most three atoms, within 5.5 Å of the defect. On that structure, r²SCAN, the screened hybrid HSE06 and the GGA PBEsol give each one's binding energy as the difference of two total energies (ΔSCF), without and with a whole core hole. Its electron leaves the cell, the valence electrons relax, and the atoms and the other core electrons are held. The hole has no spin, and there is no spin–orbit coupling. Such an energy holds a constant of the PAW file, so only its shift is given, from a reference in the same supercell. Our own code aligns each cell with the perfect one by its far atoms' core levels, and takes out the potential of a charged defect's images, as Kumagai and Oba's point charges (Phys. Rev. B 89, 195205) in the crystal's calculated static permittivity. Bader charges are from critic2, with the smooth valence density summed in the whole density's basins, so they can differ from all-electron ones. The warm-ups start from neutral atoms' density, which in a charged cell draws a harmless warning from VASP's mixer (BRMIX).", "definitions": "A positive shift is to a higher binding energy. It's that between two peaks of one sample, with one Fermi level, in the limit of few defects. A defect that moves the Fermi level also moves all the peaks together, which isn't counted. A charged defect's own potential is counted, with no screening by free carriers or by a nearby defect of the other sign. The initial-state part is from the Kohn–Sham core level in the ground state, and the screening part is the rest, which is negative where the electrons screen the hole better than at the reference. The final state is the one that an SCF with a closed shell reached, and there are no satellites, widths or intensities. Few atoms lie beside a dilute defect, so a shift doesn't show that its peak could be seen. A small v is a vacancy.", "lab_check": "This method missed its lab check, whose mark was a mean miss of 25%. On 36 shifts of a host's atom with one or two known bonds changed, r²SCAN's mean miss was 0.63 eV, or 56% of the measured shifts' mean size (59% in HSE06 and 52% in PBEsol). Of the 34 that were measured at 0.3 eV or more, it gave 33 the right sign and 1 almost no shift, but it gave the smaller shift of Si–H in silicon the wrong sign. All are lines of O, C, Si, Ge or As, so no metal's line was checked, and none was measured at a lone defect in a bulk crystal. They are of the same bond at a surface, at an interface or in a film, where its strain, screening and charge differ. Our shift was too large in 13 of the 14 where our defect was charged (mostly O–H), and too small in 15 of the 22 where it was neutral. On 6 shifts between two forms of a guest, mostly in heavily doped or implanted samples, r²SCAN's mean miss was 2.55 eV (89%), with every sign right. Most of that miss is from two shifts in SiO₂ between forms of opposite charge, which it made about 2.5 times too large.", "known_error": "In our tests in r²SCAN, a cell about twice as large moved 35 shifts at 16 charged defects by a mean 0.02 eV (1.5% of their mean size) and at most 0.08, and 12 shifts at 6 neutral ones by a mean 0.04 eV (6%) and at most 0.15, at a deep defect in silicon. A cutoff of 600 eV with harder PAW files for the light elements moved 20 shifts by a mean 0.01 eV (0.7%). Like atoms' core levels in the perfect cells differ by up to 0.04 eV, and mostly by under 0.01, so a shift of under 0.1 eV means little. Searching 61 defects again, with three times the random moves, found a lower state at 7 of their 183 stable charges (4%).", "notes": ["In our tests on a few gas molecules, this PAW file for Hf, with its frozen core, made Hf 4f shifts from the HfO₂ molecule's line about 0.3 eV (19%) larger than all-electron ΔSCF's in PySCF."], "lines": [{"line": "Hf 4f", "atom": "Hf1", "which": "the defect's own Hf", "neighbours_in_r²SCAN": "4 O at 1.92 to 1.96 Å", "Bader_charge_in_r²SCAN_e": 2.6, "against": "the line of Hf_Si(0) in the same crystal", "shift_eV": {"r²SCAN": 0.9, "HSE06": 0.91, "PBEsol": 0.89}, "agreement_between_methods": "The three methods agree on the sign. They span 0.02 eV, or 2% of their mean size.", "parts_in_r²SCAN_eV": {"initial_state": 0.91, "screening": -0.01}, "alignment_and_images_included_in_r²SCAN_eV": 0.77, "reference_sites_in_r²SCAN": [{"neighbours": "4 O at 1.92 to 1.93 Å", "Bader_charge_e": 2.6}]}, {"line": "Na 1s", "atom": "Na2", "which": "the defect's own Na", "neighbours_in_r²SCAN": "6 O at 2.23 to 2.48 Å and 2 Si at 2.81 to 2.87 Å", "Bader_charge_in_r²SCAN_e": 0.88, "against": "the line of Na_i(+1) in the same crystal", "shift_eV": {"r²SCAN": 0.01, "HSE06": 0.01, "PBEsol": -0.01}, "agreement_between_methods": "The three methods agree that it's within 0.1 eV of zero. They span 0.02 eV.", "parts_in_r²SCAN_eV": {"initial_state": 0.03, "screening": -0.02}, "alignment_and_images_included_in_r²SCAN_eV": 0.04, "reference_sites_in_r²SCAN": [{"neighbours": "6 O at 2.17 to 2.47 Å and 2 Si at 2.80 to 2.81 Å", "Bader_charge_e": 0.87}]}, {"line": "O 1s", "atom": "O6", "which": "the O whose bonds the defect changes most, or one of several such, which is on or near a site of its own, 2.0 Å from the nearest part of the defect", "neighbours_in_r²SCAN": "1 Si at 1.62 Å, 1 Hf at 1.96 Å and 1 Na at 2.48 Å", "Bader_charge_in_r²SCAN_e": -1.48, "against": "the line of O in the perfect crystal", "shift_eV": {"r²SCAN": 0.16, "HSE06": 0.19, "PBEsol": 0.18}, "agreement_between_methods": "The three methods agree on the sign. They span 0.03 eV, or 17% of their mean size.", "parts_in_r²SCAN_eV": {"initial_state": 0.74, "screening": -0.58}, "alignment_and_images_included_in_r²SCAN_eV": 0.83, "reference_sites_in_r²SCAN": [{"neighbours": "2 Si at 1.61 to 1.62 Å", "Bader_charge_e": -1.63}]}], "structure_in_r²SCAN": {"shape": "One Hf lies on a 4-fold site of Si, with 4 O at 1.92 to 1.96 Å. One Na lies between the sites, with 6 O at 2.23 to 2.48 Å and 2 Si at 2.81 to 2.87 Å. Those two atoms are 3.58 Å apart.", "largest_force_eV_per_Å": 0.02, "triplet_above_the_closed_shell_at_this_structure_and_k_point_eV": 6.79, "nearest_and_most_shifted_atoms": {"columns": "atom, x, y and z (Å from the defect's middle), Bader charge (e), and initial-state shift (eV; Hf 4f, Na 1s, O 1s and Si 2p) from its own site in the perfect crystal, or for one of the defect's own atoms from its reference", "rows": ["Hf1 0.982 0.033 1.499 +2.60 +0.91", "Na2 -0.982 -0.033 -1.499 +0.88 +0.03", "O3 2.130 -0.651 2.872 -1.44 +0.35", "O4 -0.039 1.486 2.222 -1.44 +0.42", "O5 2.113 0.731 0.107 -1.44 +0.47", "O6 -0.141 -1.228 0.511 -1.48 +0.74", "O7 -0.697 2.086 -0.875 -1.64 +1.37", "O8 -0.850 -2.254 -1.707 -1.64 +1.15", "O9 -2.723 -0.836 -2.767 -1.64 +1.22", "O10 0.317 1.217 -3.088 -1.64 +1.29", "O11 -2.515 0.705 0.281 -1.64 +1.15", "Si12 -2.383 -2.346 -2.248 +3.25 +0.92", "Si13 -2.183 2.231 -0.197 +3.25 +1.09", "Si14 0.333 2.515 -2.082 +3.25 +1.10", "Si15 0.119 -2.528 -0.421 +3.25 +0.81", "Si16 1.256 0.095 -3.837 +3.25 +0.97"]}, "references": {"Hf_Si(0)": "One Hf lies on a 4-fold site of Si, with 4 O at 1.92 to 1.93 Å.", "Na_i(+1)": "One Na lies between the sites, with 6 O at 2.17 to 2.47 Å and 2 Si at 2.80 to 2.81 Å."}, "primitive_cell_Å": ["4.9192 0.0000 0.0000", "-2.4596 4.2602 0.0000", "0.0000 0.0000 5.4160"], "supercell_matrix": [[-2, 1, 0], [-2, -3, 0], [2, 1, 2]], "nearest_image_Å": 13}, "run_times": ["r²SCAN relaxation in VASP, with core levels and a triplet's single point, 3 runs (144 to 145 atoms): 633 to 1,300 s each on 16 vCPUs (AMD EPYC).", "r²SCAN relaxation of the perfect cell in VASP, with core levels (144 atoms): 308 s on 16 vCPUs (AMD EPYC).", "r²SCAN single point in VASP, and its Bader charges in critic2, 4 runs (144 to 145 atoms): 336 to 456 s each on 16 vCPUs (AMD EPYC, Intel Xeon).", "r²SCAN single points without a core hole and with each, in VASP, from a semilocal warm-up, 4 runs (144 to 145 atoms): 286 to 1,098 s each on 16 vCPUs (AMD EPYC, Intel Xeon).", "HSE06 single point without a core hole, in VASP, from a semilocal warm-up, 4 runs (144 to 145 atoms): 593 to 1,038 s each on 16 vCPUs (AMD EPYC, Intel Xeon).", "HSE06 single point with a core hole, in VASP, from a semilocal warm-up, 6 runs (144 to 145 atoms): 591 to 850 s each on 16 vCPUs (AMD EPYC).", "PBEsol single points without a core hole and with each, in VASP, from a semilocal warm-up, 4 runs (144 to 145 atoms): 176 to 473 s each on 16 vCPUs (AMD EPYC, Intel Xeon).", "PBEsol single point without a core hole, in VASP, from a semilocal warm-up (144 atoms): 79 s on 16 vCPUs (Intel Xeon)."]}